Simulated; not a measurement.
{"formula": "AgZn3GaS5", "space_group": "P1", "property": "Raman spectrum", "method": {"name": "harmonic modes at Γ, from force constants, Born charges and Raman tensors by perturbation theory in r²SCAN, with Placzek's formula for a powder's areas at 532 nm and 300 K, off resonance", "program": "The DFT code, with our own scripts for the modes, their symmetries and their areas", "known_error": "In our tests on 40 insulators, half of 110 measured Raman lines were met within 1.4%, and nine in ten within 7%; the line of largest area was the one that is measured strongest in 8 of 10 crystals (whose spectra we took from memory), and no efficiency was set against a measured one."}, "notes": ["Strongest means of largest area. Widths aren't calculated, and a narrow line may stand taller.", "Only a few kinds of bond are examined in naming a mode's motion, so it may also stretch others.", "Stability away from Γ wasn't calculated.", "The remaining notes are on the crystal's structure and ground state.", "r²SCAN puts Cu's and Ag's filled d levels too high, so such a compound's gap is typically 0.6 to 1.1 eV too narrow, and can close."], "caution": "Some of these results are doubtful; see the notes after them.", "structure": {"cell": {"a": 6.339, "b": 6.667, "c": 10.193, "alpha": 70.97, "beta": 90, "gamma": 89.96}, "sites": [["Ag", "1a", 0, 0, 0], ["Ag", "1a", 0.4981, 0.1329, 0.4015], ["Zn", "1a", 0.0056, 0.7866, 0.407], ["Zn", "1a", 0.0064, 0.4077, 0.1982], ["Zn", "1a", 0.497, 0.3434, 0.9973], ["Zn", "1a", 0.5087, 0.9243, 0.8072], ["Zn", "1a", 0.512, 0.5241, 0.6027], ["Zn", "1a", 1.0029, 0.596, 0.8029], ["Ga", "1a", 0.0052, 0.1915, 0.6002], ["Ga", "1a", 0.5057, 0.7268, 0.2027], ["S", "1a", 0.1007, 0.1283, 0.4016], ["S", "1a", 0.1356, 0.5154, 0.6051], ["S", "1a", 0.1349, 0.3567, 1.0011], ["S", "1a", 0.1393, 0.9303, 0.784], ["S", "1a", 0.1457, 0.7206, 0.2161], ["S", "1a", 0.6025, 0.9985, 0.0085], ["S", "1a", 0.6338, 0.6, 0.7976], ["S", "1a", 0.6369, 0.7737, 0.4], ["S", "1a", 0.6377, 0.4181, 0.1877], ["S", "1a", 0.6456, 0.1926, 0.6179]], "relaxed_in": "r²SCAN", "starting_structure": "a calculated one from the Materials Project"}, "values": {"lines_allowed_by_symmetry": 57, "strongest_line_cm-1": 245, "strongest_line_percent_of_area": 18, "strongest_line_efficiency_1e-9_per_cm_per_sr": 180, "total_efficiency_1e-9_per_cm_per_sr": 980, "lines": [{"frequency_cm-1": 48, "symmetry": "A", "area_percent_of_strongest": null, "kinetic_energy_and_motion": "Ag 71%"}, {"frequency_cm-1": 51, "symmetry": "A", "area_percent_of_strongest": 15, "kinetic_energy_and_motion": "Ag 76%"}, {"frequency_cm-1": 60, "symmetry": "A", "area_percent_of_strongest": 1, "kinetic_energy_and_motion": "Ag 75%"}, {"frequency_cm-1": 62, "symmetry": "A", "area_percent_of_strongest": 4, "kinetic_energy_and_motion": "Ag 61%, Zn 21%"}, {"frequency_cm-1": 64, "symmetry": "A", "area_percent_of_strongest": 4, "kinetic_energy_and_motion": "Ag 64%, Zn 19%"}, {"frequency_cm-1": 70, "symmetry": "A", "area_percent_of_strongest": 11, "kinetic_energy_and_motion": "Ag 57%, Zn 28%"}, {"frequency_cm-1": 77, "symmetry": "A", "area_percent_of_strongest": 1, "kinetic_energy_and_motion": "Zn 66%, S 21%"}, {"frequency_cm-1": 81, "symmetry": "A", "area_percent_of_strongest": "<1", "kinetic_energy_and_motion": "Zn 59%, S 21%"}, {"frequency_cm-1": 83, "symmetry": "A", "area_percent_of_strongest": 2, "kinetic_energy_and_motion": "Zn 52%, S 20%, Ga 16%"}, {"frequency_cm-1": 84, "symmetry": "A", "area_percent_of_strongest": 5, "kinetic_energy_and_motion": "Zn 51%, Ga 21%, S 19%"}, {"frequency_cm-1": 92, "symmetry": "A", "area_percent_of_strongest": 2, "kinetic_energy_and_motion": "Zn 68%, S 17%"}, {"frequency_cm-1": 96, "symmetry": "A", "area_percent_of_strongest": 2, "kinetic_energy_and_motion": "Zn 80%"}, {"frequency_cm-1": 100, "symmetry": "A", "area_percent_of_strongest": 1, "kinetic_energy_and_motion": "Zn 63%, Ga 20%, S 16%"}, {"frequency_cm-1": 102, "symmetry": "A", "area_percent_of_strongest": 1, "kinetic_energy_and_motion": "Zn 68%, Ga 16%, S 15%"}, {"frequency_cm-1": 109, "symmetry": "A", "area_percent_of_strongest": 1, "kinetic_energy_and_motion": "Zn 64%, Ga 21%"}, {"frequency_cm-1": 111, "symmetry": "A", "area_percent_of_strongest": 1, "kinetic_energy_and_motion": "Zn 65%, Ga 22%"}, {"frequency_cm-1": 117, "symmetry": "A", "area_percent_of_strongest": 1, "kinetic_energy_and_motion": "Zn 70%, Ga 16%"}, {"frequency_cm-1": 117, "symmetry": "A", "area_percent_of_strongest": "<1", "kinetic_energy_and_motion": "Zn 72%"}, {"frequency_cm-1": 138, "symmetry": "A", "area_percent_of_strongest": 5, "kinetic_energy_and_motion": "Zn 63%, S 17%"}, {"frequency_cm-1": 146, "symmetry": "A", "area_percent_of_strongest": 1, "kinetic_energy_and_motion": "Zn 40%, Ga 33%, S 25%"}, {"frequency_cm-1": 156, "symmetry": "A", "area_percent_of_strongest": 4, "kinetic_energy_and_motion": "Zn 53%, Ga 20%, S 19%"}, {"frequency_cm-1": 162, "symmetry": "A", "area_percent_of_strongest": 8, "kinetic_energy_and_motion": "Zn 57%, S 17%, Ga 15%"}, {"frequency_cm-1": 170, "symmetry": "A", "area_percent_of_strongest": 7, "kinetic_energy_and_motion": "Zn 51%, Ga 24%, S 17%"}, {"frequency_cm-1": 175, "symmetry": "A", "area_percent_of_strongest": 5, "kinetic_energy_and_motion": "Zn 53%, Ga 25%"}, {"frequency_cm-1": 176, "symmetry": "A", "area_percent_of_strongest": 7, "kinetic_energy_and_motion": "Zn 58%, S 18%, Ga 18%"}, {"frequency_cm-1": 178, "symmetry": "A", "area_percent_of_strongest": 5, "kinetic_energy_and_motion": "Zn 45%, Ga 32%, S 16%"}, {"frequency_cm-1": 186, "symmetry": "A", "area_percent_of_strongest": "<1", "kinetic_energy_and_motion": "Zn 74%"}, {"frequency_cm-1": 233, "symmetry": "A", "area_percent_of_strongest": 26, "kinetic_energy_and_motion": "S 84%"}, {"frequency_cm-1": 245, "symmetry": "A", "area_percent_of_strongest": 100, "kinetic_energy_and_motion": "S 88%"}, {"frequency_cm-1": 248, "symmetry": "A", "area_percent_of_strongest": 21, "kinetic_energy_and_motion": "S 75%, Zn 17%"}, {"frequency_cm-1": 249, "symmetry": "A", "area_percent_of_strongest": 20, "kinetic_energy_and_motion": "S 80%"}, {"frequency_cm-1": 255, "symmetry": "A", "area_percent_of_strongest": 21, "kinetic_energy_and_motion": "S 77%, Zn 18%"}, {"frequency_cm-1": 257, "symmetry": "A", "area_percent_of_strongest": 18, "kinetic_energy_and_motion": "S 75%, Zn 15%"}, {"frequency_cm-1": 261, "symmetry": "A", "area_percent_of_strongest": 13, "kinetic_energy_and_motion": "S 77%"}, {"frequency_cm-1": 264, "symmetry": "A", "area_percent_of_strongest": 10, "kinetic_energy_and_motion": "S 79%, Zn 18%; stretches Zn–S"}, {"frequency_cm-1": 274, "symmetry": "A", "area_percent_of_strongest": 5, "kinetic_energy_and_motion": "S 84%; stretches Zn–S"}, {"frequency_cm-1": 280, "symmetry": "A", "area_percent_of_strongest": 6, "kinetic_energy_and_motion": "S 84%; stretches Zn–S"}, {"frequency_cm-1": 283, "symmetry": "A", "area_percent_of_strongest": 3, "kinetic_energy_and_motion": "S 81%, Zn 15%; stretches Zn–S"}, {"frequency_cm-1": 292, "symmetry": "A", "area_percent_of_strongest": 5, "kinetic_energy_and_motion": "S 79%, Zn 16%; stretches Zn–S"}, {"frequency_cm-1": 294, "symmetry": "A", "area_percent_of_strongest": 9, "kinetic_energy_and_motion": "S 78%, Zn 17%; stretches Zn–S"}, {"frequency_cm-1": 300, "symmetry": "A", "area_percent_of_strongest": 5, "kinetic_energy_and_motion": "S 80%; stretches Zn–S"}, {"frequency_cm-1": 305, "symmetry": "A", "area_percent_of_strongest": 4, "kinetic_energy_and_motion": "S 83%, Zn 15%; stretches Zn–S"}, {"frequency_cm-1": 307, "symmetry": "A", "area_percent_of_strongest": 4, "kinetic_energy_and_motion": "S 87%; stretches Zn–S"}, {"frequency_cm-1": 309, "symmetry": "A", "area_percent_of_strongest": 6, "kinetic_energy_and_motion": "S 90%; stretches Zn–S"}, {"frequency_cm-1": 316, "symmetry": "A", "area_percent_of_strongest": 4, "kinetic_energy_and_motion": "S 84%; stretches Zn–S"}, {"frequency_cm-1": 321, "symmetry": "A", "area_percent_of_strongest": 8, "kinetic_energy_and_motion": "S 84%; stretches Zn–S"}, {"frequency_cm-1": 327, "symmetry": "A", "area_percent_of_strongest": 6, "kinetic_energy_and_motion": "S 84%; stretches Zn–S"}, {"frequency_cm-1": 333, "symmetry": "A", "area_percent_of_strongest": 19, "kinetic_energy_and_motion": "S 91%; stretches Zn–S"}, {"frequency_cm-1": 335, "symmetry": "A", "area_percent_of_strongest": 8, "kinetic_energy_and_motion": "S 88%; stretches Zn–S"}, {"frequency_cm-1": 338, "symmetry": "A", "area_percent_of_strongest": 5, "kinetic_energy_and_motion": "S 86%; stretches Zn–S"}, {"frequency_cm-1": 346, "symmetry": "A", "area_percent_of_strongest": 74, "kinetic_energy_and_motion": "S 90%; stretches Ga–S"}, {"frequency_cm-1": 347, "symmetry": "A", "area_percent_of_strongest": 8, "kinetic_energy_and_motion": "S 82%, Ga 16%; stretches Ga–S"}, {"frequency_cm-1": 354, "symmetry": "A", "area_percent_of_strongest": 6, "kinetic_energy_and_motion": "S 91%; stretches Zn–S and Ga–S"}, {"frequency_cm-1": 357, "symmetry": "A", "area_percent_of_strongest": 14, "kinetic_energy_and_motion": "S 84%; stretches Ga–S"}, {"frequency_cm-1": 361, "symmetry": "A", "area_percent_of_strongest": 4, "kinetic_energy_and_motion": "S 81%, Ga 17%; stretches Ga–S"}, {"frequency_cm-1": 364, "symmetry": "A", "area_percent_of_strongest": 10, "kinetic_energy_and_motion": "S 80%, Ga 17%; stretches Ga–S"}, {"frequency_cm-1": 369, "symmetry": "A", "area_percent_of_strongest": 7, "kinetic_energy_and_motion": "S 80%, Ga 18%; stretches Ga–S"}], "optical_modes_by_where_symmetry_allows_them": {"Raman and infrared": "57A"}, "mean_electronic_permittivity": 5.7}, "ground_state": {"method": "r²SCAN", "program": "dft", "energy_above_hull_meV_per_atom": 13, "magnetic_order": "none"}, "notes_on_the_results": {"notes": ["Its lines under 50 cm⁻¹ aren't counted among the strongest, in the shares or in the efficiencies. They lie close to the laser's own line, and their areas go nearly as the inverse square of an unsure frequency. As calculated, and in percent of the strongest line above 50 cm⁻¹, the area is 16 at 48 cm⁻¹.", "The line at 346 cm⁻¹ is 74% as strong as the strongest, so the calculation's error could make them change places.", "In the vibration at 245 cm⁻¹, with the largest move of an atom taken as 0.1 Å, the first-order changes of length include −0.01 to +0.03 Å for Ga–S (2.27 to 2.33 Å long, and changing most at 2.29), −0.04 to +0.06 Å for Zn–S (2.29 to 2.40 Å long, and changing most at 2.33) and −0.10 to +0.01 Å for Ag–S (2.52 to 2.56 Å long, and changing most at 2.55).", "For the three strongest lines above 50 cm⁻¹, the sites with at least 15% of the kinetic energy are: S5 (28%) and S9 (22%) in the A line at 245 cm⁻¹; S8 (29%) and S1 (26%) in the A line at 346 cm⁻¹; S4 (40%) and S10 (16%) in the A line at 233 cm⁻¹. An element's sites are numbered in the structure's order.", "With a least direct gap of only 2.17 eV in r²SCAN, the Raman strengths are rough, and in our test a gap of 1.2 eV gave ZnO the wrong strongest line. They grow fast as a gap narrows, so any error in the gap shows in them, and a laser of 2.33 eV that is near the real gap, or above it, gives other strengths, by resonance.", "Polar modes are given at their transverse frequencies, with only the Raman area that is scattered within about 15 cm⁻¹ of those. Their longitudinal and oblique waves scatter at other frequencies, up to 382 cm⁻¹, and are left out of the lines, the total and the shares."]}, "run_times": {"this_property": ["r²SCAN DFPT Γ-point phonons, permittivity and Born charges with their ground state (20 atoms, 36 k-points, further k-points of its own for the field's response): 3.8 min on 16 vCPUs (AMD EPYC).", "r²SCAN DFPT Raman tensors and χ⁽²⁾ with their ground state (20 atoms, 48 k-points, 144-point k-mesh for the density and further k-points of its own for the field's response): 18 min on 16 vCPUs (AMD EPYC).", "Together these used 5.9 vCPU-hours."]}}